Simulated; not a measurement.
{"material": "amorphous Si₀.₉Al₀.₁N₁.₃ on 4H-SiC", "family": "amorphous insulators on GaN and silicon carbide", "design": {"channel": "4H-SiC", "host": "Si", "guest": "Al", "share": 0.1, "nitrogen": 1}, "what": "one cell of amorphous Si₀.₉Al₀.₁N₁.₃", "formula": "Al6N74Si51", "method": "Quenched from the melt with the learned potential PET-MAD, which also gave the vibrations, and relaxed with its cell in r²SCAN (our DFT code). The gap with vibrations is from one snapshot, so its difference from the gap at rest is noisy. A gap is at Γ. It passes over one filled level for every 20 anions, and up to as many empty ones that are spread over fewer than ten atoms. The optical permittivity is from r²SCAN in VASP.", "check_against_measurements": {"summary": "Barriers for holes were compared with 18 photoemission values from three groups, mostly of simple oxides on GaN. A change of insulator within one group's values was 0.63 eV off, against 1.03 eV for predicting no change, but among the metal oxides alone it was hardly better than predicting no change. Barriers for electrons failed the same check (1.6 eV off, no better than no change), and oxynitrides, the interface's own dipole and the other properties are unchecked.", "properties": {"barrier for holes": {"bar": "missed, with an error in a change of 0.63 eV, where 0.5 was allowed and predicting no change gives 1.03", "least_change_taken_as_resolved": "0.65 eV"}}, "failed": {"barrier for electrons": "an error in a change of 1.63 eV, against a bar of 0.50 and 1.60 for predicting no change"}}, "known_limit": "Against 12 measured cases on GaN and SiC, ten of this method's conduction edges were within about 0.8 eV, as often high as low. MgO's was about 3 eV too low, and that of an oxide of Al and Ti 1.5 eV too high. So a change in the barrier for electrons between insulators was no better than predicting none.", "caveats": ["By our own rule, a cell is partly crystallised if its cations' strongest Bragg peak is over half a perfect crystal's. Glassy ones have 0.15 to 0.4 of it, and some lie between.", "The hybrid's gaps of these glasses can miss those of real films by about 2 eV either way. Silica's is 9.9 eV against a measured 8.9 (Afanas'ev and Stesmans, 2000), and MgO's barriers on GaN are 2.3 eV for holes and 0.1 for electrons, against a measured 1.2 and 2.8 (Supardan and colleagues, 2019)."], "quench_ps": 13.8, "partly_crystallised": false, "density_g_cm3": 2.813, "optical_permittivity_zz": 3.87, "gap_ev": {"r2scan": 3.279, "hse06": 4.177, "dielectric_dependent_pbe0": 5.003, "dielectric_dependent_pbe0_with_vibrations": 4.788}, "cations": {"Al": {"anions_around": 3.833, "median_bond_angstrom": 1.888}, "Si": {"anions_around": 4.02, "median_bond_angstrom": 1.738}}, "largest_force_left_ev_angstrom": 0.037, "structure_from_learned_potential": {"lattice_angstrom": [[11.594, 0.0, 0.0], [0.0, 11.594, 0.0], [0.0, 0.0, 11.594]], "sites_fractional": [["N", 0.1272, 0.4429, 0.4911], ["Si", 0.7807, 0.8865, 0.9633], ["N", 0.1164, 0.2565, 0.6921], ["N", 0.9124, 0.961, 0.9262], ["Si", 0.5034, 0.6313, 0.2799], ["N", 0.8119, 0.0005, 0.309], ["Si", 0.8544, 0.3835, 0.5895], ["N", 0.4352, 0.7503, 0.3593], ["Si", 0.2082, 0.4195, 0.3691], ["N", 0.6722, 0.5028, 0.7061], ["N", 0.8628, 0.8887, 0.6998], ["Si", 0.6765, 0.4714, 0.1395], ["N", 0.4012, 0.6232, 0.1663], ["N", 0.7936, 0.2468, 0.3658], ["Si", 0.434, 0.6682, 0.4925], ["Si", 0.085, 0.5335, 0.1679], ["N", 0.6623, 0.143, 0.1982], ["N", 0.3271, 0.3931, 0.102], ["N", 0.0666, 0.3953, 0.1278], ["Si", 0.6067, 0.0089, 0.143], ["N", 0.4923, 0.4922, 0.9652], ["Si", 0.1511, 0.1167, 0.9853], ["N", 0.8848, 0.8361, 0.4758], ["Si", 0.9803, 0.9167, 0.782], ["N", 0.1717, 0.2867, 0.3099], ["N", 0.2046, 0.54, 0.2741], ["Si", 0.4087, 0.0499, 0.2969], ["Si", 0.7534, 0.7867, 0.4214], ["Si", 0.0147, 0.9086, 0.032], ["N", 0.0262, 0.5774, 0.8767], ["N", 0.2624, 0.6556, 0.8382], ["Si", 0.1782, 0.5576, 0.9106], ["N", 0.0841, 0.0045, 0.7214], ["Si", 0.825, 0.2048, 0.5032], ["Si", 0.6255, 0.3611, 0.6675], ["Si", 0.2274, 0.3401, 0.7642], ["N", 0.3493, 0.2573, 0.7451], ["N", 0.7405, 0.1535, 0.9345], ["Si", 0.9079, 0.9757, 0.4225], ["Si", 0.8024, 0.1461, 0.2589], ["N", 0.9618, 0.4298, 0.6769], ["Si", 0.4637, 0.3665, 0.0441], ["Si", 0.2948, 0.5284, 0.1497], ["Si", 0.5048, 0.8861, 0.3727], ["N", 0.4378, 0.9975, 0.4393], ["Si", 0.1924, 0.3601, 0.0384], ["N", 0.1121, 0.6138, 0.66], ["N", 0.1722, 0.2212, 0.0806], ["N", 0.2915, 0.0928, 0.9146], ["Al", 0.2555, 0.6942, 0.3535], ["N", 0.3256, 0.2025, 0.5032], ["N", 0.1038, 0.0124, 0.0809], ["N", 0.9507, 0.8975, 0.1682], ["N", 0.5727, 0.3658, 0.1456], ["Si", 0.1598, 0.721, 0.7526], ["N", 0.2408, 0.8172, 0.6871], ["Al", 0.7144, 0.6603, 0.0074], ["Si", 0.5715, 0.9622, 0.7818], ["Si", 0.8612, 0.7734, 0.6121], ["Si", 0.3617, 0.1186, 0.7795], ["Si", 0.7506, 0.5785, 0.6104], ["Al", 0.8449, 0.6079, 0.2552], ["Al", 0.0613, 0.7706, 0.1951], ["N", 0.7771, 0.4665, 0.2505], ["N", 0.502, 0.3675, 0.5789], ["Si", 0.432, 0.0956, 0.9715], ["Si", 0.2076, 0.5371, 0.5783], ["N", 0.989, 0.6292, 0.2125], ["N", 0.0349, 0.786, 0.8072], ["N", 0.1846, 0.5702, 0.0598], ["N", 0.9504, 0.1672, 0.1969], ["Si", 0.1765, 0.9554, 0.3664], ["Si", 0.0337, 0.1442, 0.7477], ["N", 0.5984, 0.3452, 0.3653], ["N", 0.5144, 0.9546, 0.245], ["N", 0.331, 0.0308, 0.6712], ["Si", 0.9915, 0.5628, 0.7268], ["Si", 0.0574, 0.3467, 0.5869], ["Al", 0.3769, 0.763, 0.7456], ["Si", 0.3337, 0.056, 0.525], ["N", 0.2761, 0.429, 0.6542], ["N", 0.7814, 0.7524, 0.2824], ["N", 0.7413, 0.2855, 0.6024], ["N", 0.4626, 0.8685, 0.8226], ["Si", 0.7395, 0.3914, 0.3722], ["N", 0.725, 0.9206, 0.1027], ["N", 0.0672, 0.7745, 0.0291], ["Si", 0.811, 0.8848, 0.2153], ["N", 0.8426, 0.0616, 0.5256], ["Si", 0.5035, 0.6093, 0.0563], ["N", 0.6091, 0.6043, 0.1732], ["N", 0.4352, 0.1928, 0.271], ["Si", 0.0152, 0.0332, 0.2071], ["N", 0.4828, 0.7467, 0.6095], ["N", 0.6649, 0.9094, 0.8831], ["N", 0.836, 0.7464, 0.9631], ["Si", 0.0775, 0.2618, 0.193], ["N", 0.7252, 0.5051, 0.0022], ["Si", 0.873, 0.1197, 0.8947], ["N", 0.9459, 0.2835, 0.5222], ["N", 0.0366, 0.0074, 0.3536], ["Si", 0.5676, 0.256, 0.2467], ["N", 0.6296, 0.8597, 0.4396], ["N", 0.0297, 0.1549, 0.8972], ["Si", 0.4899, 0.4149, 0.4354], ["Si", 0.3668, 0.3119, 0.6059], ["N", 0.5144, 0.5625, 0.4152], ["N", 0.1967, 0.4051, 0.894], ["N", 0.61, 0.322, 0.8074], ["N", 0.2924, 0.6278, 0.4973], ["N", 0.7887, 0.4827, 0.4932], ["N", 0.877, 0.6407, 0.6717], ["N", 0.88, 0.1114, 0.7451], ["N", 0.5649, 0.723, 0.9895], ["Si", 0.982, 0.7108, 0.9274], ["Si", 0.5376, 0.8584, 0.9486], ["N", 0.5113, 0.0953, 0.824], ["Si", 0.7988, 0.0142, 0.6579], ["Si", 0.6108, 0.2046, 0.8908], ["N", 0.5058, 0.9855, 0.0321], ["Al", 0.6313, 0.4655, 0.8732], ["N", 0.2633, 0.0571, 0.2976], ["N", 0.2099, 0.9729, 0.5074], ["N", 0.7217, 0.7213, 0.5615], ["Si", 0.3098, 0.2336, 0.3529], ["N", 0.1696, 0.8147, 0.3056], ["N", 0.4904, 0.2287, 0.9909], ["Si", 0.2061, 0.9499, 0.652], ["N", 0.3523, 0.3846, 0.3873], ["Si", 0.6059, 0.8269, 0.5828], ["N", 0.6462, 0.9571, 0.6544]]}, "structure_after_r2scan": {"lattice_angstrom": [[11.342, -0.102, 0.239], [-0.102, 11.699, -0.162], [0.239, -0.162, 11.712]], "sites_fractional": [["N", 0.1261, 0.4402, 0.4941], ["Si", 0.7808, 0.8849, 0.9652], ["N", 0.1121, 0.2585, 0.695], ["N", 0.9142, 0.96, 0.9269], ["Si", 0.5075, 0.6329, 0.2796], ["N", 0.8073, 0.0014, 0.3115], ["Si", 0.8508, 0.3831, 0.5891], ["N", 0.4369, 0.7509, 0.3615], ["Si", 0.2069, 0.4182, 0.3688], ["N", 0.6728, 0.5021, 0.7049], ["N", 0.8695, 0.8884, 0.6947], ["Si", 0.6825, 0.4686, 0.1351], ["N", 0.4041, 0.6194, 0.1721], ["N", 0.7972, 0.2456, 0.3678], ["Si", 0.4337, 0.6691, 0.4906], ["Si", 0.0804, 0.5331, 0.1723], ["N", 0.6655, 0.1446, 0.197], ["N", 0.3242, 0.3952, 0.1014], ["N", 0.0614, 0.3948, 0.1334], ["Si", 0.6065, 0.012, 0.1405], ["N", 0.4958, 0.4904, 0.9672], ["Si", 0.151, 0.1189, 0.9823], ["N", 0.8856, 0.8381, 0.4721], ["Si", 0.9813, 0.9142, 0.784], ["N", 0.1695, 0.2862, 0.3079], ["N", 0.1992, 0.5387, 0.2771], ["Si", 0.4122, 0.0493, 0.2973], ["Si", 0.7529, 0.7881, 0.4208], ["Si", 0.0179, 0.9082, 0.0308], ["N", 0.0223, 0.5783, 0.8773], ["N", 0.2616, 0.6569, 0.8363], ["Si", 0.1763, 0.5596, 0.9123], ["N", 0.0894, 0.0036, 0.7273], ["Si", 0.8231, 0.2037, 0.5035], ["Si", 0.6203, 0.362, 0.6666], ["Si", 0.2253, 0.3418, 0.7647], ["N", 0.3484, 0.2579, 0.7404], ["N", 0.739, 0.159, 0.9384], ["Si", 0.905, 0.977, 0.4207], ["Si", 0.8034, 0.1441, 0.2611], ["N", 0.9558, 0.4312, 0.6781], ["Si", 0.4643, 0.3662, 0.045], ["Si", 0.2926, 0.5284, 0.1515], ["Si", 0.5074, 0.8888, 0.3733], ["N", 0.4402, 0.0034, 0.4367], ["Si", 0.1892, 0.3627, 0.0376], ["N", 0.1118, 0.6134, 0.6617], ["N", 0.1703, 0.2248, 0.0764], ["N", 0.2918, 0.0934, 0.91], ["Al", 0.2518, 0.6933, 0.3557], ["N", 0.3205, 0.2034, 0.5009], ["N", 0.1076, 0.014, 0.0765], ["N", 0.9519, 0.8981, 0.1679], ["N", 0.5732, 0.3662, 0.1442], ["Si", 0.1593, 0.7203, 0.753], ["N", 0.2441, 0.8172, 0.6895], ["Al", 0.7136, 0.6594, 0.0192], ["Si", 0.5741, 0.9595, 0.7872], ["Si", 0.8631, 0.7732, 0.6067], ["Si", 0.3647, 0.1215, 0.7763], ["Si", 0.7511, 0.578, 0.606], ["Al", 0.8373, 0.6116, 0.2523], ["Al", 0.064, 0.7717, 0.1909], ["N", 0.7786, 0.4656, 0.2481], ["N", 0.5006, 0.3721, 0.5751], ["Si", 0.4321, 0.0957, 0.9685], ["Si", 0.2069, 0.5348, 0.5785], ["N", 0.9861, 0.6337, 0.2122], ["N", 0.0328, 0.7853, 0.8096], ["N", 0.1841, 0.5703, 0.0624], ["N", 0.9528, 0.1625, 0.1986], ["Si", 0.1759, 0.9525, 0.3681], ["Si", 0.0362, 0.142, 0.7498], ["N", 0.6004, 0.3437, 0.3616], ["N", 0.5179, 0.9518, 0.2447], ["N", 0.3356, 0.033, 0.6669], ["Si", 0.9859, 0.5643, 0.7282], ["Si", 0.0563, 0.345, 0.5916], ["Al", 0.377, 0.7614, 0.7494], ["Si", 0.3317, 0.0597, 0.5235], ["N", 0.2729, 0.4289, 0.6543], ["N", 0.7754, 0.756, 0.2808], ["N", 0.7355, 0.2843, 0.6011], ["N", 0.4622, 0.8659, 0.8287], ["Si", 0.7446, 0.3891, 0.3696], ["N", 0.7256, 0.9229, 0.1031], ["N", 0.0714, 0.7753, 0.0264], ["Si", 0.8068, 0.887, 0.2155], ["N", 0.8416, 0.0623, 0.5269], ["Si", 0.5036, 0.6082, 0.056], ["N", 0.618, 0.6065, 0.1675], ["N", 0.4354, 0.1906, 0.2674], ["Si", 0.0203, 0.0318, 0.2071], ["N", 0.4809, 0.7426, 0.6112], ["N", 0.6669, 0.9089, 0.8859], ["N", 0.8343, 0.7475, 0.9684], ["Si", 0.076, 0.2625, 0.1932], ["N", 0.7327, 0.5053, 0.9986], ["Si", 0.8732, 0.1192, 0.8968], ["N", 0.9462, 0.2817, 0.5247], ["N", 0.0373, 0.0071, 0.3516], ["Si", 0.5692, 0.2577, 0.2427], ["N", 0.6278, 0.8605, 0.4447], ["N", 0.0293, 0.156, 0.8984], ["Si", 0.4909, 0.4162, 0.4324], ["Si", 0.3633, 0.3122, 0.6018], ["N", 0.5167, 0.5636, 0.4104], ["N", 0.1954, 0.4079, 0.8958], ["N", 0.6112, 0.3226, 0.8059], ["N", 0.2898, 0.6263, 0.494], ["N", 0.7903, 0.4792, 0.4916], ["N", 0.8762, 0.6431, 0.6675], ["N", 0.8806, 0.1073, 0.7481], ["N", 0.5631, 0.7249, 0.9943], ["Si", 0.9811, 0.7115, 0.9296], ["Si", 0.5352, 0.8572, 0.9527], ["N", 0.5141, 0.0947, 0.824], ["Si", 0.803, 0.0117, 0.6585], ["Si", 0.6126, 0.2081, 0.8886], ["N", 0.5012, 0.9888, 0.0344], ["Al", 0.6389, 0.4658, 0.8716], ["N", 0.2638, 0.0564, 0.3015], ["N", 0.2088, 0.9682, 0.5088], ["N", 0.7219, 0.7185, 0.557], ["Si", 0.3058, 0.2303, 0.3512], ["N", 0.1701, 0.8129, 0.3047], ["N", 0.4884, 0.23, 0.9891], ["Si", 0.2107, 0.9466, 0.6524], ["N", 0.3521, 0.3827, 0.3853], ["Si", 0.605, 0.8245, 0.5848], ["N", 0.6493, 0.951, 0.6589]]}, "run_times": ["r²SCAN and HSE06 on the channel's crystal in our DFT code (8 atoms): 8 s on 16 vCPUs (Intel Xeon).", "melt, quench and vibrations of the glass with PET-MAD, 6 runs (131 atoms): 1,105 to 1,220 s each on 4 vCPUs (Intel Xeon).", "r²SCAN relaxation of the glass in our DFT code, 6 runs (131 atoms): 86 to 969 s each on 16 vCPUs (AMD EPYC, Intel Xeon).", "levels of the glass in our DFT code, once with HSE06 and twice with dielectric-dependent PBE0, 6 runs (131 atoms): 149 to 343 s each on 16 vCPUs (AMD EPYC, Intel Xeon).", "melt and quench of the insulator on the channel with PET-MAD, 10 runs (307 atoms): 644 to 2,231 s each on 16 vCPUs (AMD EPYC, Intel Xeon).", "r²SCAN relaxation of the stack in our DFT code, 10 runs (403 atoms): 124 to 511 s each on 16 vCPUs (AMD EPYC, Intel Xeon)."]}